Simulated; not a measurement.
{"formula": "La2Rh2Sb", "space_group": "P4/mbm", "property": "relaxed structure and formation energy", "method": {"name": "r²SCAN", "program": "dft", "known_error": "On compounds other than oxides and halides in our tests, it missed measured formation enthalpies by 0.06 eV per atom and volumes by 1.6% on average. Its competing phases and elements may have used any of our builds. Put on one zero, their energies agreed within 0.13 meV per atom in nine of ten, but about one magnetic run in fifty ended in another state."}, "notes": ["A learned potential took the relaxation's first steps, and DFT finished it. No distortion of lower symmetry was looked for, except any that an order of spins or orbitals brings, so the crystal may be unstable against one.", "The values with spin–orbit coupling rest on a further run, with no atom moved. All the others leave it out.", "The hull is built from a list of measured and predicted phases of these elements, in the same method. Most of those were relaxed by a learned potential and then loosely by DFT, which in a few left the potential's cell as it was.", "In our tests the cohesive energies of 22 transition metals missed by 0.4 eV per atom on average, and a compound carries its elements' errors in proportion.", "The states at the Fermi level are averaged over about 0.1 eV.", "The formation energy is relative to double hcp La, fcc Rh and rhombohedral Sb."], "structure": {"cell": {"a": 7.541, "c": 4.087}, "sites": [["La", "4g", 0.1771, 0.6771, 0], ["Rh", "4h", 0.3655, 0.8655, 0.5], ["Sb", "2b", 0, 0, 0.5]], "relaxed_in": "r²SCAN", "before_relaxation": {"source": "a calculated one from the Alexandria database", "space_group": "P4/mbm", "cell": {"a": 7.623, "c": 4.04}, "sites": [["La", "4g", 0.1756, 0.6756, 0], ["Rh", "4h", 0.3659, 0.8659, 0.5], ["Sb", "2b", 0, 0, 0.5]]}}, "values": {"formation_energy_eV_per_atom": -0.924, "energy_above_hull_meV_per_atom": 128, "cohesive_energy_eV_per_atom": 5.18, "band_gap_eV": 0.0, "states_at_fermi_level_per_eV_per_atom": 0.65, "unenhanced_sommerfeld_coefficient_mJ_per_K2_per_mol_of_atoms": 1.52, "density_g_per_cm3": 8.65, "volume_Å3_per_atom": 23.25, "magnetic_order": "none", "formation_energy_with_spin_orbit_eV_per_atom": -0.922, "band_gap_with_spin_orbit_eV": 0.0, "states_at_fermi_level_with_spin_orbit_per_eV_per_atom": 0.63, "dimensions_of_bonding": 3, "is_polar": false, "nearest_neighbours_Å": {"La–Rh": 2.87, "Rh–Sb": 2.94}, "neighbours": {"La": "6 Rh (2 at 2.87 and 4 at 3.13 Å), 4 Sb at 3.45 Å and 5 La (1 at 3.78 and 4 at 3.93 Å)", "Rh": "6 La (2 at 2.87 and 4 at 3.13 Å), 1 Rh at 2.87 Å and 2 Sb at 2.94 Å", "Sb": "4 Rh at 2.94 Å and 8 La at 3.45 Å [distorted cuboctahedron]"}, "lowest_mixture_of_other_formulas": [{"formula": "LaRh2", "space_group": "Fd-3m", "share_of_atoms": 0.6, "formation_energy_eV_per_atom": -0.731, "structure_is_from": "the Materials Project"}, {"formula": "LaSb", "space_group": "Fm-3m", "share_of_atoms": 0.4, "formation_energy_eV_per_atom": -1.534, "structure_is_from": "the Materials Project"}], "energy_above_that_mixture_meV_per_atom": 128}, "notes_on_the_results": {"notes": ["Another structure of this formula, one from Alexandria in space group Immm, lies 60 meV per atom below the crystal. That structure has a formation energy of −0.984 eV per atom and 23.3 Å³ per atom, and is listed with 5 atoms in its primitive cell. On its own mesh of k-points, that structure's gap is zero in r²SCAN.", "No lower state came from starting with parallel or opposed spins."]}, "run_times": {"relaxation_and_ground_state": ["The learned potential PET-MAD, first guess at the structure, which DFT may not use (10 atoms): 8 s on 4 vCPUs (AMD EPYC).", "r²SCAN single point, 9 runs (10 atoms): from 14 s (160 k-points, light settings) to 62 s (160 k-points, spin-polarised, light settings) on 4 vCPUs (Intel Xeon), summing to 4.4 min.", "r²SCAN single point, 3 runs (20 atoms, 96 k-points, spin-polarised, light settings): 14 to 22 s each on 16 vCPUs (Intel Xeon), summing to 56 s.", "r²SCAN relaxation (10 atoms, 160 k-points, 5 steps): 12 s on 16 vCPUs (Intel Xeon).", "r²SCAN single point with band energies (10 atoms, 192 k-points, bands at 118 k-points): 21 s on 16 vCPUs (Intel Xeon).", "r²SCAN single point with density of states (10 atoms, 108 k-points, 864-point k-mesh for the density of states): 33 s on 4 vCPUs (Intel Xeon).", "r²SCAN+SOC single point with density of states (10 atoms, 108 k-points, 864-point k-mesh for the density of states): 37 s on 16 vCPUs (Intel Xeon).", "Together these used 54 vCPU-minutes."]}}